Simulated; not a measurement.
{"formula": "Cu2WS4", "space_group": "I-42m", "property": "point defect", "of": {"defect": "F on S's site"}, "method": {"name": "HSE06 supercell at one k-point, with the atoms held where r²SCAN+rVV10 left them after a search in PBEsol, and corrected for its size", "program": "VASP 6.6.1, with our DFT code for the band gap and the permittivities, and pydefect 0.10.1 for the correction"}, "notes": ["Charges from +1 to −1 were calculated, in a supercell of 56 atoms whose images lie 10.8 Å apart. There, at one mean-value k-point, away from Γ, VASP relaxed eleven defect structures with PBEsol, and then, with r²SCAN+rVV10, the best at each charge that the defect held. A relaxation stops, often at its first step in the second functional, once it is predicted to gain under 4 meV more in the first or 8 meV in the second, and that gain is counted. One that runs out of steps may have up to 50 meV left. The size correction (after Kumagai and Oba) uses a static permittivity of 5.0 to 7.5 by axis.", "Only the nearest neighbours are listed, so longer bonds may be left out.", "The remaining notes are on the crystal's structure and ground state.", "r²SCAN+rVV10 puts Cu's and Ag's filled d levels too high, so such a compound's gap is typically 0.6 to 1.1 eV too narrow, and can close."], "values": {"host_band_gap_eV": 2.33, "stable_charges": [1, 0], "transition_levels": [{"charges": "+1/0", "above_valence_band_eV": 1.2, "below_conduction_band_eV": 1.13}]}, "structure": {"cell": {"a": 5.393, "c": 10.119}, "sites": [["Cu", "4c", 0, 0.5, 0], ["W", "2a", 0, 0, 0], ["S", "8i", 0.239, 0.239, 0.1274]], "relaxed_in": "r²SCAN+rVV10", "starting_structure": "a measured one from the Crystallography Open Database"}, "ground_state": {"method": "r²SCAN+rVV10", "program": "our DFT code", "energy_above_hull_meV_per_atom": 39, "magnetic_order": "none"}, "repeats": [{"of": "the study of a defect in HSE06", "report": ["Our DFT code repeated one HSE06 run for each charge that counts, on the structure that was picked from VASP's runs, with its own PAW files. Counting from the valence-band top, it has (+1/0) at 1.24 eV (1.20 eV). VASP's values are in brackets. The gap, the step from the supercell's k-point to the true valence-band top and the permittivity weren't repeated. Our DFT code's orbitals weren't examined, so VASP's runs decide which states count.", "VASP finds no acceptor level, and the states that our DFT code repeated give none."], "run_times": {"this_calculation": ["Our DFT code, HSE06 single point, 4 runs (56 atoms, 1 k-point): from 70 s (charged cell) to 2.8 min (spin-polarised) on 16 vCPUs (AMD EPYC), summing to 6.6 min.", "pydefect, finite-size charge corrections, 2 runs: 2 s each on 4 vCPUs (AMD EPYC).", "Our DFT code, r²SCAN+rVV10 single point with band energies (7 atoms, 147 k-points, bands at 26 k-points): 9 s on 4 vCPUs (AMD EPYC).", "Together these used 1.8 vCPU-hours."]}}], "notes_on_the_results": {"notes": ["VASP then ran HSE06 on three of the defect's structures and on the perfect cell, with the atoms held. Those are the states that were stable in r²SCAN or might become so, and the hybrid hasn't tested any other charge. The valence-band top is the perfect cell's highest level, moved by r²SCAN's step from its k-point to the true top, and the gap of 2.3 eV is HSE06's by our DFT code. These values leave out spin–orbit coupling, which narrows the ground state's gap by 0.02 eV.", "As the Fermi level rises through the gap, the defect's charge goes from +1 to 0. (+1/0) lies 1.20 eV above the valence-band top and 1.13 eV below the conduction-band bottom. No negative state was found to be stable in the gap (though the crossing (0/−1) lies only 0.01 eV inside the conduction band).", "Counting from the valence-band top, the study from r²SCAN+rVV10's energies, in the same gap, has (+1/0) at 1.30 eV; (0/−1) at 2.17 eV.", "At a charge of +1, it has 1 W at 1.87 Å, where S had 1 W at 2.23 Å and 2 Cu at 2.30 Å (of which 2 Cu are now 2.77 to 2.81 Å away), and lies 0.3 Å off the site. At a charge of 0, with one unpaired electron and 76% of the atoms' spin on one W, it has 1 W at 1.91 Å, where S had 1 W at 2.23 Å and 2 Cu at 2.30 Å (of which 2 Cu are now 2.73 to 3.04 Å away), and lies 0.4 Å off the site."], "on_the_method": {"known_error": "Twenty donors' levels were 0.13 eV from measured ones on average, but the eight deeper than 0.1 eV were 0.3 off and the worst 1.2."}}, "run_times": {"this_property": ["Our DFT code, r²SCAN single point, 2 runs (7 atoms): 7 s (75 k-points) and 10 s (245 k-points) on 4 vCPUs (AMD EPYC).", "Our DFT code, r²SCAN single point with band energies, 3 runs (7 atoms, 75 k-points): from 9 s (bands at 12 k-points) to 14 s (bands at 63 k-points) on 4 vCPUs (AMD EPYC), summing to 34 s.", "Our DFT code, HSE06 single point with band energies (7 atoms, 75 k-points, bands at 5 k-points): 45 s on 16 vCPUs (AMD EPYC).", "Our DFT code, r²SCAN single point with band energies (7 atoms, 147 k-points, bands at 4 k-points): 9 s on 4 vCPUs (AMD EPYC).", "Our DFT code, r²SCAN DFPT Γ-point phonons, permittivity and Born charges with their ground state (7 atoms, 5×5×5 k-mesh, further k-points of its own for the field's response): 22 s on 16 vCPUs (AMD EPYC).", "pydefect, finite-size charge corrections, 12 runs: 2 to 3 s each on 4 vCPUs (AMD EPYC), summing to 27 s.", "Its runs, timed or not, include those on the perfect crystal, and the semilocal search for the defect's structures."]}}